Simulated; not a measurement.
{"subject": "A step of wet etching: the Si–Si bond of Si(SiH₃)₂(OH)–SiH₃, attacked in water by H₃O⁺ (hydrolysis), with 3 further water molecules", "context": "The cluster is a free molecule that stands for one site of silicon, with no lattice to hold it. The etchant is met in acid baths. Clusters and etchants are crossed systematically, so this needn't be a workable etch, and one step's rate isn't a film's etch rate.", "cluster_smiles": "O[Si:1]([SiH3])([SiH3])[SiH3:2]", "etchant_smiles": "[OH3+:3]", "numbered_atoms": "1 is the centre, 2 leaves it, and 3 or an atom like it attacks. Protons on N, O, S and halogens are free to move, so the names are of the starting forms.", "total_charge": 1, "method": {"search": "A learned potential (OrbMol-v2), with a correction for the solvent that we fitted to DFT, searched at random for the complexes, intermediates and saddles, with protons passing directly or by way of the other molecules. It kept only paths on which the named etchant breaks the named bond, though a water may bind the centre too, and which leave the cluster's other bonds whole. So an attack by another of the molecules, on another bond or on a capping group may be faster. Most of that search ran on a quicker network that we taught to copy the potential, which then refined the lowest. All structures are closed shells, so no path by way of radicals, or of the solid's own electrons and holes, was searched.", "structures_and_vibrations": "B3LYP-D4 in PySCF, in a C-PCM continuum of water with SMD's radii (but at least 2 Å for metals), then converged the lowest candidates, followed each saddle downhill to both its ends by relaxations in short steps, and gave the vibrations, by differences of its forces. Its basis is def2-SVP on H to F, and def2-TZVP on heavier atoms without the main groups' f functions, with diffuse functions on N, chalcogens and halogens. Every structure, vibration and energy here is from DFT or beyond. ", "energies": "Final energies are single points by PySCF, in the def2-TZVPD basis with density fitting, in SMD's continuum of water at 25 °C, with SMD18's radii for Br and I and at least 2 Å for each metal. Elements past Kr have def2's scalar-relativistic core potentials, and there is no other relativity, no spin–orbit coupling and no counterpoise correction. The second continuum is C-PCM, with 1.2 times the van der Waals radii (1.32 Å for H, and at least 2.4 Å for metals) and no surface tensions. The values in a vacuum are on the same structures. There most ions with two or more negative charges don't bind their last electrons, which only the basis holds in. CCSD(T) is a composite estimate of its basis limit in a vacuum, with ωB97M-V's solvation energy added: Hartree–Fock in quadruple zeta, MP2's correlation extrapolated from triple and quadruple zeta (both by PySCF), and Psi4's DLPNO-CCSD(T) less its local MP2 in triple zeta, with its normal cut-offs, but for a tight one on pairs and looser ones on triples. The bases are jun-cc-pV(n+d)Z for H, B to F and Al to Cl, cc-pwCVnZ for the d block, and aug-cc-pwCVnZ less its highest diffuse shell for the heavier p block, with core potentials from Cu on. The d block's outer cores and the heavier p block's d shells are correlated, and other cores are frozen. On 14 small reactions of ours, the local approximation was 0.014 eV (0.6% of their mean size) from canonical CCSD(T) on average, and at most 0.04 eV (3%), and bound every complex a little too weakly.", "charges_and_bond_orders": "Charges, Wiberg's bond orders (both in intrinsic atomic orbitals) and frontier levels are ωB97M-V's in SMD. Atoms are numbered by their lines in that point's own structure, and angles are in degrees.", "free_energies": "A free energy adds to each method's energy the zero-point and thermal terms of a rigid rotor and harmonic oscillator, with Grimme's free-rotor entropy for soft modes, at 1 mol/L. Each state is the lowest arrangement that was found for it, with no symmetry number or entropy of conformers, so values are for one bond. Changes of conformer and of hydrogen bonds, the moves of protons away from an intermediate's centre or within the reactants' and products' complexes, and a metal's uptake of water are all taken to be fast.", "barriers_and_rates": "The barrier is the largest rise in free energy along the path, from the separate reactants, their complex, or any intermediate that is reached before that rise's top. B3LYP-D4, with estimated thermal terms, judges which minima off the path are so reached. But where such a minimum seemed deep enough to raise the barrier, and its way in lay within about 30 kJ/mol of that top, ωB97M-V at 25 °C settles it for all methods. Every method's barrier is along the path that is lowest by ωB97M-V, which needn't be its own lowest. Rates are Eyring's, with no tunnelling or recrossing. The continuum is that of pure water at 25 °C at every temperature, which is a rough stand-in for a hot or concentrated bath, and its own entropy is counted in the energy. Bringing molecules together costs a gas's entropy here, so a barrier from the separate reactants probably grows too fast with temperature, by roughly 15 kJ/mol in 100 K, and these rates give no reliable activation energy."}, "known_errors": "These calculations missed their check against measurements, in every method. On 31 measured rates of molecules in water, ωB97M-V's barriers are 13 kJ/mol (17%) off on average, which is over a hundredfold in rate. It orders 49 of 53 clearly different pairs of molecules' rates rightly, but its differences are about as far off as the measured ones are large. Against 19 etch rates of Si, Ge and their compounds, each taken as one site's barrier, it's 27 kJ/mol (30%) off, and orders only 16 of 21 clear pairs rightly, so it doesn't predict selectivities. Its 22 activation energies are 30 kJ/mol (51%) too low on average. No molecule tested an oxidation, fluoride's attack on Si, or any bond of Si or Ge but Si–O, and nothing tested HfO₂, ZrO₂, a low-k film or any III–V compound but AlN. For Si–Si and Si–H bonds, ωB97M-V's barriers are 4 kJ/mol (5%) off on average against five etch rates of silicon, in baths with no oxidant. H₃O⁺ has to stay beside the bond, and one of its own few waters attacks, so its barrier is probably higher than in a bath. Water's own path also runs in such a bath, so a barrier above water's doesn't mean that this etchant slows the step. In our own tests, three new searches in place of the one, with an earlier and less thorough way of following them up, moved 102 barriers by 4 kJ/mol (6%) on average, 13 of them by over 10, and by at most 26. Converging and vibrating the structures again in a triple-zeta basis on every atom moved 21 smaller cases' barriers by 1.2 kJ/mol (1.4%) on average, and by at most 4. The forces leave out the grid's response. Adding it, on a finer grid, moved 34 structures' free energies by 0.3 kJ/mol on average (0.4% of a typical barrier), and by at most 3.", "separate_reactants": {"about": "The zero of every level is the cluster alone at 1 mol/L, and the etchant together with its waters at 1 mol/L, each in the continuum.", "cluster": {"centre": "Si2", "centre's_charge": 0.52, "centre's_neighbours": [{"atoms": "Si2–Si5", "group": "SiH₃, which leaves", "length_ang": 2.355, "bond_order": 0.95, "charge": 0.36}, {"atoms": "Si2–O1", "group": "OH", "length_ang": 1.682, "bond_order": 0.74, "charge": -0.9, "hydrogen_bonds_accepted": 0, "angle_from_the_leaving_atom": 111}, {"atoms": "Si2–Si3", "group": "SiH₃", "length_ang": 2.348, "bond_order": 0.97, "charge": 0.39, "angle_from_the_leaving_atom": 110}, {"atoms": "Si2–Si4", "group": "SiH₃", "length_ang": 2.355, "bond_order": 0.95, "charge": 0.36, "angle_from_the_leaving_atom": 109}], "highest_filled_eV": -9.275, "lowest_empty_eV": 0.667}, "etchant_with_its_waters": {"molecules": "H₃O⁺ + 3 H₂O", "highest_filled_eV": -12.24, "imaginary_modes_counted_as_real_per_cm": ["30i"]}}, "mechanism": "direct: no adduct of the new group was found to lie on the path", "lowest_path_found": [{"point": "the reactants' complex", "molecules": "Si₄H₁₀O + H₃O⁺ + 3 H₂O", "free_energy_at_25_C_kJ_per_mol": {"PBE0-D3(BJ)": 21.7, "r²SCAN-D4": 24.8, "LC-ωPBE-D3(BJ)": 27.9, "CCSD(T)": 29.2, "ωB97M-V in C-PCM": 31.0}, "energy_without_thermal_terms_by_ωB97M-V_kJ_per_mol": -33.6, "centre": "Si2", "centre's_charge": 0.48, "centre's_neighbours": [{"atoms": "Si2–Si5", "group": "SiH₃, which leaves", "length_ang": 2.348, "bond_order": 0.98, "charge": 0.4}, {"atoms": "Si2–O1", "group": "OH", "length_ang": 1.691, "bond_order": 0.71, "charge": -0.86, "hydrogen_bonds_accepted": 1, "angle_from_the_leaving_atom": 106}, {"atoms": "Si2–Si3", "group": "SiH₃", "length_ang": 2.355, "bond_order": 0.96, "charge": 0.36, "angle_from_the_leaving_atom": 110}, {"atoms": "Si2–Si4", "group": "SiH₃", "length_ang": 2.353, "bond_order": 0.96, "charge": 0.38, "angle_from_the_leaving_atom": 111}]}, {"point": "saddle 1", "what": "Between the two ends of its descents, Si2–O9 forms, Si2–Si5 breaks, H10 moves from O1 to Si5, H24 moves from O7 to O1 and H28 moves from O9 to O8.", "unstable_mode_per_cm": "43i", "that_mode_mostly_changes": ["Si2–Si5", "Si5–H10"], "free_energy_at_25_C_kJ_per_mol": {"ωB97M-V": 160.5, "PBE0-D3(BJ)": 159.8, "r²SCAN-D4": 158.2, "LC-ωPBE-D3(BJ)": 174.2, "CCSD(T)": 176.0, "ωB97M-V in C-PCM": 185.2}, "energy_without_thermal_terms_by_ωB97M-V_kJ_per_mol": 92.7, "centre": "Si2", "centre's_charge": 1.01, "centre's_neighbours": [{"atoms": "Si2–Si5", "group": "SiH₃, which leaves", "length_ang": 3.625, "bond_order": 0.08, "charge": -0.25}, {"atoms": "Si2–O1", "group": "OH", "length_ang": 1.688, "bond_order": 0.66, "charge": -0.85, "hydrogen_bonds_accepted": 1, "angle_from_the_leaving_atom": 64}, {"atoms": "Si2–Si3", "group": "SiH₃", "length_ang": 2.357, "bond_order": 0.94, "charge": 0.35, "angle_from_the_leaving_atom": 81}, {"atoms": "Si2–Si4", "group": "SiH₃", "length_ang": 2.354, "bond_order": 0.94, "charge": 0.34, "angle_from_the_leaving_atom": 77}, {"atoms": "Si2–O9", "group": "OH", "length_ang": 1.691, "bond_order": 0.71, "charge": -0.82, "hydrogen_bonds_accepted": 1, "angle_from_the_leaving_atom": 166}], "other_changing_bonds": [{"atoms": "O1–H10", "length_ang": 1.025, "bond_order": 0.66}, {"atoms": "O1–H24", "length_ang": 1.431, "bond_order": 0.24}, {"atoms": "Si5–H10", "length_ang": 2.276, "bond_order": 0.18}, {"atoms": "O7–H24", "length_ang": 1.062, "bond_order": 0.58}, {"atoms": "O8–H28", "length_ang": 1.037, "bond_order": 0.62}, {"atoms": "O9–H28", "length_ang": 1.498, "bond_order": 0.19}]}, {"point": "the products' complex", "molecules": "Si₃H₈O₂ + SiH₄ + H₃O⁺ + 2 H₂O", "energy_without_thermal_terms_by_ωB97M-V_kJ_per_mol": -104.3, "centre": "Si2", "centre's_charge": 1.04, "centre's_neighbours": [{"atoms": "Si2–Si5", "group": "SiH₄, which leaves", "length_ang": 4.196, "bond_order": 0, "charge": 0.57}, {"atoms": "Si2–O1", "group": "OH", "length_ang": 1.672, "bond_order": 0.73, "charge": -0.85, "hydrogen_bonds_accepted": 1}, {"atoms": "Si2–Si3", "group": "SiH₃", "length_ang": 2.351, "bond_order": 0.95, "charge": 0.36}, {"atoms": "Si2–Si4", "group": "SiH₃", "length_ang": 2.357, "bond_order": 0.94, "charge": 0.34}, {"atoms": "Si2–O9", "group": "OH", "length_ang": 1.673, "bond_order": 0.74, "charge": -0.86, "hydrogen_bonds_accepted": 1}]}], "barrier": {"range_over_the_methods_kJ_per_mol": 27.0, "that_range_as_percent_of_ωB97M-V's_barrier": 17, "by_ωB97M-V_it_runs": "from the separate reactants to saddle 1", "its_parts_by_ωB97M-V_kJ_per_mol": {"energy_in_a_vacuum": 262.2, "the_continuum": -169.6, "zero_point_energy": 6.7, "thermal_enthalpy": -7.0, "minus_T_times_entropy": 68.3}, "the_same_rise_by_the_structures'_B3LYP-D4_kJ_per_mol": 168.4}, "rates": [{"celsius": 25, "barrier_by_ωB97M-V_kJ_per_mol": 160.5, "log10_of_the_rate_per_second_with_1_mol_per_L_of_etchant": {"ωB97M-V": -15.3, "PBE0-D3(BJ)": -15.2, "r²SCAN-D4": -14.9, "LC-ωPBE-D3(BJ)": -17.7, "CCSD(T)": -18.0, "ωB97M-V in C-PCM": -19.7}, "log10_of_the_dilute_rate_constant_from_the_separate_reactants_by_ωB97M-V_L_per_mol_s": -15.3}, {"celsius": 80, "barrier_by_ωB97M-V_kJ_per_mol": 172.7, "log10_of_the_rate_per_second_with_1_mol_per_L_of_etchant": {"ωB97M-V": -12.7, "PBE0-D3(BJ)": -12.6, "r²SCAN-D4": -12.3, "LC-ωPBE-D3(BJ)": -14.7, "CCSD(T)": -15.0, "ωB97M-V in C-PCM": -16.3}}, {"celsius": 160, "barrier_by_ωB97M-V_kJ_per_mol": 190.4, "log10_of_the_rate_per_second_with_1_mol_per_L_of_etchant": {"ωB97M-V": -10.0, "PBE0-D3(BJ)": -9.9, "r²SCAN-D4": -9.7, "LC-ωPBE-D3(BJ)": -11.7, "CCSD(T)": -11.9, "ωB97M-V in C-PCM": -13.0}}], "net_reaction": {"about": "That bond's reaction with the neutral reagent, between separate molecules in the continuum with no explicit water, each at 1 mol/L but for water, which is pure. Against eight measured equilibria, ωB97M-V's net reactions are 28 kJ/mol (109%) too favourable for the four in which HF replaces a borate's OH, and 6 (47%) off on average for the rest.", "smiles": "O + O[Si]([SiH3])([SiH3])[SiH3] >> O[Si](O)([SiH3])[SiH3] + [SiH4]", "free_energy_at_25_C_kJ_per_mol": {"ωB97M-V": -99.7, "PBE0-D3(BJ)": -76.8, "r²SCAN-D4": -91.1, "LC-ωPBE-D3(BJ)": -84.8, "CCSD(T)": -93.1, "ωB97M-V in C-PCM": -104.0}, "energy_without_thermal_terms_by_ωB97M-V_kJ_per_mol": -84.3}, "other_saddles_or_held_points": {"about": "These are the structures' own B3LYP-D4 energies, with no thermal terms, above the reactants' complex. None is on the paths above.", "list": [{"between": ["the reactants' complex", "a side reaction's product"], "is_a_saddle": false, "energy_kJ_per_mol": 65.7, "changing_bonds_ang": ["O–Si 3.37"]}, {"between": ["the products' complex", "a side reaction's product"], "is_a_saddle": true, "energy_kJ_per_mol": 144.1, "changing_bonds_ang": ["Si–Si 3.31", "Si–H 2.29"]}, {"between": ["the products' complex", "an adduct"], "is_a_saddle": true, "energy_kJ_per_mol": 149.3, "changing_bonds_ang": ["Si–Si 2.99", "O–H 1.05", "O–H 1.46"]}]}, "starts_in_the_search": 7961, "series": ["Si–SiH₃, with OH or SiH₃ on the centre, in which what changes is the number of SiH₃ groups on the centre", "Si(OH)–SiH₃, with SiH₃ or GeH₃ on the centre, in which what changes is the number of GeH₃ groups on the centre", "M(OH) with three M′H₃ groups, one of which leaves, in which what changes is the elements M and M′", "Si(SiH₃)(OH)R–SiH₃, in which what changes is the group R on the centre", "Si(SiH₃)₂(OH)–SiH₃ with each etchant"], "structures_ang": {"the separate cluster": ["O 1.769 0.957 -0.796", "Si 0.400 0.199 -0.180", "Si 0.738 -2.098 -0.523", "Si 0.139 0.630 2.121", "Si -1.545 0.896 -1.312", "H 1.812 1.925 -0.749", "H 1.955 -2.570 0.191", "H -0.440 -2.839 0.001", "H 0.890 -2.403 -1.970", "H 1.317 0.153 2.893", "H -0.026 2.088 2.373", "H -1.073 -0.075 2.619", "H -1.761 2.358 -1.143", "H -2.724 0.178 -0.758", "H -1.449 0.602 -2.767"], "the reactants' complex": ["O -0.347 0.284 -1.007", "Si -1.293 -0.768 -0.083", "Si -0.782 -0.475 2.197", "Si -3.575 -0.323 -0.448", "Si -0.729 -2.939 -0.779", "O -0.302 2.881 -0.279", "O 2.460 2.617 -0.368", "O 2.236 0.202 -1.158", "O 3.112 -1.444 0.620", "H 3.988 -1.202 0.961", "H -1.669 -1.322 3.037", "H 0.632 -0.849 2.474", "H -0.970 0.949 2.587", "H -3.925 -0.492 -1.884", "H -4.397 -1.262 0.360", "H -3.904 1.070 -0.042", "H 0.721 -3.191 -0.568", "H -1.044 -3.134 -2.219", "H -1.510 -3.917 0.023", "H -0.683 3.027 0.603", "H -0.413 1.252 -0.784", "H -0.742 3.525 -0.857", "H 2.862 3.225 -1.009", "H 1.505 2.860 -0.331", "H 2.422 1.173 -0.856", "H 2.596 -0.434 -0.442", "H 2.530 -1.443 1.399", "H 1.222 0.131 -1.147"], "saddle 1": ["O 0.710 -0.603 -1.158", "Si 0.649 0.882 -0.357", "Si 1.262 2.635 -1.810", "Si -1.401 1.170 0.763", "Si -1.807 0.361 -2.972", "O -0.298 -2.322 2.370", "O 0.679 -2.811 0.000", "O 1.397 -0.501 3.058", "O 1.802 0.711 0.869", "H -0.037 -0.533 -1.854", "H 2.378 3.419 -1.212", "H 0.105 3.543 -2.008", "H 1.706 2.107 -3.125", "H -2.316 2.013 -0.045", "H -1.184 1.835 2.078", "H -2.037 -0.152 1.008", "H -3.211 0.051 -2.475", "H -1.938 -0.216 -4.375", "H -2.021 1.825 -3.323", "H 0.260 -2.677 0.916", "H -0.333 -3.090 2.967", "H -1.210 -1.984 2.315", "H 0.118 -3.431 -0.501", "H 0.683 -1.875 -0.503", "H 0.699 -1.220 2.847", "H 1.010 0.118 3.705", "H 2.747 0.722 0.641", "H 1.587 0.020 2.181"], "the products' complex": ["O 0.243 1.241 0.471", "Si -0.799 0.779 -0.752", "Si -0.069 -1.334 -1.482", "Si -0.889 2.459 -2.402", "Si 3.382 0.879 -0.419", "O 0.855 -0.383 2.566", "O -2.857 -1.624 1.480", "O -0.651 -2.375 2.409", "O -2.329 0.513 -0.129", "H 2.855 -0.432 0.028", "H 0.322 -2.191 -0.334", "H -1.169 -1.994 -2.232", "H 1.098 -1.172 -2.386", "H -1.384 3.731 -1.808", "H 0.462 2.686 -2.974", "H -1.813 2.042 -3.489", "H 4.801 0.711 -0.830", "H 2.600 1.369 -1.578", "H 3.314 1.857 0.692", "H -3.279 -2.312 0.942", "H 0.671 0.226 1.807", "H 1.785 -0.644 2.468", "H -2.721 -0.853 0.874", "H 0.297 2.174 0.736", "H -0.003 -1.540 2.462", "H -0.252 -3.011 1.789", "H -2.896 1.270 0.094", "H -1.573 -2.072 1.997"]}, "run_times": ["search by a learned potential (OrbMol-v2) plus a model of solvation (28 atoms): 735 s on 32 vCPUs (AMD EPYC).", "convergence of saddles, with the descents to their ends, by B3LYP-D4 in C-PCM water, in PySCF, 5 runs (28 atoms): 349 to 3,107 s each on 8 vCPUs (AMD EPYC, Intel Xeon).", "relaxation of the lowest candidates by B3LYP-D4 in C-PCM water, in PySCF, 2 runs (28 atoms): 410 to 520 s each on 8 vCPUs (AMD EPYC).", "vibrations by B3LYP-D4 in C-PCM water, in PySCF, 4 runs (15 to 28 atoms): 125 to 979 s each on 16 vCPUs (AMD EPYC).", "search by a learned potential (OrbMol-v2) plus a model of solvation, 3 runs (13 to 15 atoms): 21 to 310 s each on 16 vCPUs (AMD EPYC).", "relaxation of the lowest candidates by B3LYP-D4 in C-PCM water, in PySCF, 5 runs (3 to 15 atoms): 15 to 107 s each on 4 vCPUs (AMD EPYC).", "vibrations by B3LYP-D4 in C-PCM water, in PySCF, 4 runs (3 to 13 atoms): 7 to 368 s each on 4 vCPUs (AMD EPYC, Intel Xeon).", "search by a learned potential (OrbMol-v2) plus a model of solvation, 2 runs (3 to 5 atoms): 10 to 16 s each on 4 vCPUs (AMD EPYC).", "def2-TZVPD single points in PySCF, in four functionals in SMD water, and in ωB97M-V also in C-PCM and a vacuum, 8 runs (3 to 28 atoms): 18 to 966 s each on 4 vCPUs (AMD EPYC, Intel Xeon)."]}